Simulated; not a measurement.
{"property": "capture of carriers at a defect's level", "host": "wurtzite AlN", "formula": "AlN", "space_group": "P6_3mc", "defect": "Ge on a site of Al next to O on a site of N", "symbol": "Ge_Al–O_N", "level": "(+2/+1)", "series": ["Capture at the levels of Ge_Al–O_N in wurtzite AlN", "Capture at the (+2/+1) level of Ge_Al in wurtzite AlN, alone and with a neighbouring defect", "Capture at the (+2/+1) level of O_N in wurtzite AlN, alone and with a neighbouring defect"], "method": "Every value is calculated by DFT, and not measured, in our plane-wave PAW DFT code. Each is under its method's name: the screened hybrid HSE06; DD-r²SCAN, which is r²SCAN with a share of 1/ε∞ = 0.236 of unscreened exact exchange; the middle-range hybrid HISS; or plain r²SCAN, whose gap is too narrow. The cell has 160 sites, on r²SCAN's lattice, with one mean-value k-point and smooth cutoffs centred on 510 eV (HSE06 and HISS) and 540 eV (DD-r²SCAN and r²SCAN). Each charge's start came from a search of many sites, shapes and spins in r²SCAN and HSE06, on an earlier build. HSE06 relaxed those starts. To find two states that a downhill path joins, one charge's structure is then given the other charge and relaxed. Each method relaxed both states at those spins, and followed each along the line through the minima, with closed shells kept unpolarised. Lower electronic states were searched for at both minima's structures, and not at the other points. The points take a looser SCF tolerance than the default, which moved a test's energy by under 0.2 meV. Where the carrier leaves its orbital on the defect, the difference of the two curves is extended as a straight line. Levels have Kumagai and Oba's correction (Phys. Rev. B 89, 195205), and count from that method's own band edges. The ions beyond the cell are added, as a second vibration that a point charge displaces, to the relaxation energies, Huang–Rhys factors, light, barriers and cross-sections. Cross-sections follow Alkauskas, Yan and Van de Walle (Phys. Rev. B 90, 075202), on each method's anharmonic curves. All take HSE06's electron–phonon coupling with the bands within 26 meV of the edge, uncorrected for the cell's charge, and a point charge's Sommerfeld factor at HSE06's harmonic mean mass. That analysis is by our own code. There is no spin–orbit coupling, dispersion term, vibrational entropy or narrowing of the gap by vibrations.", "lab_check": {"result": "This kind missed most of the marks that were set before it was compared with measurements. Only its levels passed. The figures are HSE06's, mostly for Si, Ge and GaN, and no gate oxide or silicon nitride was checked.", "levels": "Passed in HSE06 and DD-r²SCAN, and missed in the other two. 55 of 57 were found, and missed by 0.13 eV on average (10% of the gap), and by up to 0.67. DD-r²SCAN's missed by 0.13, HISS's by 0.18 and r²SCAN's by 0.28. Differences within a host missed by 0.14 eV, which is 90% of their mean size, though those over 0.2 eV had the right sign in 93% of pairs. The only three in oxides (Ga₂O₃ and ZnO) were all about 0.4 eV too shallow (34 to 71% of their depth). HSE06's gaps of GaN and AlN are 8% too narrow, and the other hybrids' 5 to 16% too wide. Oxides' gaps may be further off.", "relaxation_energies": "Missed. 20 were too large by 0.17 eV on average (53% of the measured mean), as an offset and not a factor, and the other hybrids' were larger still. In GaN about 0.07 eV of that comes from how the measured ones are defined. Changes within a host were good to 28%, and those over 0.1 eV had the right sign in 96% of pairs. Ten phonon energies were 37% too low, largely as they leave out the ions beyond the cell.", "light": "Missed. All 16 energies were too low, by 0.45 eV on average (17%; DD-r²SCAN's missed by 12% and HISS's by 11%) and by up to 1.3 in ZnO, though changes over 0.2 eV within a host all had the right sign. Ten widths in GaN were within 11% on average, but their order was unreliable.", "cross_sections": "Missed badly. 30 of 44 got a value. The 16 that release under three times their relaxation energy were off by a median factor of 10, and by up to 10⁵. The other 14 were off by a median factor of about 6,000, and by up to 10¹⁰ or more, nearly all too low, as were all 7 at attractive centres.", "barriers": "Missed. The cross-sections' own had a value for only 11, which missed by 0.02 eV on average, or as much as their size. Of the 16 classical barriers on the curves, 8 were under 0.1 eV, and the rest were 0.12 to 2.3 eV. So a high barrier or a small cross-section here doesn't show that the real capture is slow."}, "known_error": "A random sample, of 69 levels of 25 defects, was repeated in HSE06 in a cell about twice as large, at one k-point. In gaps over 2 eV the levels moved by 0.3% of the gap on average, the relaxation energies by 1.5% of their mean and the barriers by 5% of theirs. In narrower gaps those were 1.3%, 7% and 27%, the last mostly in a few cases. Cross-sections typically moved under twofold, but at worst by over 10⁵ (in Ge). By the later, fuller set of those repeats, about one in nine distances between the minima, and one in seven Huang–Rhys factors, moved by 10% or more. Searching 26 crossings in all coordinates changed their barriers by about 20% of their mean, and lowered 5 by over 0.1 eV. In a small cell, VASP's HSE06 repeated 172 sums of the two relaxation energies to 0.3% of their mean in the wider gaps, and to 0.5% in the narrower. In one more it ended in another electronic state, and was 55% higher. A barrier that rests on an extended curve is rough. Searching 61 defects again, with three times the random moves, found a lower state at 7 of their 183 stable charges (4%).", "definitions": "Q is the mass-weighted distance along the straight line from the higher charge's minimum (x = 0) to the lower's (x = 1). A charge's relaxation energy is its energy at the other's structure above its own minimum. Its phonon energy is from the cell's curvature along Q about that minimum, and its Huang–Rhys factor counts the phonons in its relaxation. A barrier on the curves is the least classical energy at which the two states meet, with the carrier at its band's edge. Tunnelling or a crossing off the line can make a real activation energy far lower, and a repulsive centre's field adds to it. Marcus's is (released − λ)²/4λ, for the mean relaxation energy λ, where the two are within twofold. A capture is inverted if it releases more than the final charge's relaxation energy. Light's energies are vertical ones, between the level and that band's edge. They're given where they lie in the gap and both charges keep the carrier on the defect, and don't show that it glows. A width is at half height, for a Gaussian. It takes one vibration along the line for all those in the cell, and so is narrower than they would give wherever soft and stiff ones both take part. A cross-section is for direct capture by many phonons alone, into one final structure, and is the coefficient over √(3kT/m), with the density-of-states mass. It leaves out capture through excited or hydrogen-like states, other vibrations, Auger capture and light, so a real one can be far larger. The carrier is taken to be in its band, though many oxides trap holes by themselves. A host's atom between the sites, with an empty site beside it, has sometimes just swung aside by about 1 Å, with its bonds whole. A small v is a vacancy.", "notes_with_values_in_HSE06_unless_they_name_another_method": ["Some of these results are doubtful; see the notes after them."], "band_gap_eV": {"HSE06": 5.59, "DD-r²SCAN": 6.65, "HISS": 6.62, "r²SCAN": 4.91}, "level_above_valence_band_eV": {"HSE06": 3.13, "DD-r²SCAN": 3.56, "HISS": 3.65, "r²SCAN": 2.46}, "distance_between_the_minima_u½Å": {"HSE06": 2.47, "DD-r²SCAN": 2.57, "HISS": 2.61, "r²SCAN": 2.43}, "longest_move_of_an_atom_Å": {"HSE06": 0.51, "DD-r²SCAN": 0.53, "HISS": 0.53, "r²SCAN": 0.5}, "part_of_each_relaxation_energy_from_ions_beyond_the_cell_eV": 0.2, "states": [{"charge": 2, "net_spin_μB": 0, "structure_in_HSE06": "One Ge lies on a 4-fold site of Al, with 3 N at 1.83 to 1.84 Å and 1 O at 1.96 Å. One O lies on a 4-fold site of N, with 1 Ge at 1.96 Å and 3 Al at 1.99 to 2.02 Å. Those two atoms are 1.96 Å apart.", "relaxation_energy_eV": {"HSE06": 1.68, "DD-r²SCAN": 1.77, "HISS": 1.85, "r²SCAN": 1.6}, "phonon_energy_meV": {"HSE06": 55, "DD-r²SCAN": 56, "HISS": 57, "r²SCAN": 54}, "Huang_Rhys_factor": {"HSE06": 29.0, "DD-r²SCAN": 30.0, "HISS": 31.0, "r²SCAN": 28.0}}, {"charge": 1, "net_spin_μB": 1, "structure_in_HSE06": "One Ge lies on a 4-fold site of Al, with 3 N at 1.89 to 1.90 Å. One O lies 0.49 Å from a 4-fold site of N, with 3 Al at 1.83 to 1.84 Å. Those two atoms are 2.49 Å apart.", "relaxation_energy_eV": {"HSE06": 1.66, "DD-r²SCAN": 1.92, "HISS": 1.97, "r²SCAN": 1.68}, "phonon_energy_meV": {"HSE06": 46, "DD-r²SCAN": 47, "HISS": 47, "r²SCAN": 47}, "Huang_Rhys_factor": {"HSE06": 34.0, "DD-r²SCAN": 38.0, "HISS": 39.0, "r²SCAN": 33.0}}], "electron_capture": {"reaction": "Ge_Al–O_N(+2) + e⁻ → Ge_Al–O_N(+1)", "centre": "attractive", "energy_released_eV": {"HSE06": 2.47, "DD-r²SCAN": 3.09, "HISS": 2.97, "r²SCAN": 2.45}, "barrier_rests_on_an_extended_curve_in": "HSE06, DD-r²SCAN and r²SCAN", "barrier_on_the_curves_eV": {"DD-r²SCAN": "0.2 to 0.4, by where the extension begins", "HISS": "not found, as the level stops moving"}, "Marcus's_barrier_eV": {"HSE06": 0.09, "DD-r²SCAN": 0.21, "HISS": 0.15, "r²SCAN": 0.1}, "emitted_light_eV": {"HSE06": 0.81, "DD-r²SCAN": 1.17, "HISS": 1.0, "r²SCAN": 0.77}, "its_width_at_0_K_eV": {"HSE06": 0.56, "DD-r²SCAN": 0.61, "r²SCAN": 0.58}, "absorbed_light_that_frees_the_carrier_eV": {"HSE06": 4.15, "DD-r²SCAN": 4.86, "HISS": 4.82, "r²SCAN": 4.05}, "direct_multiphonon_cross_section_at_300_K_cm²": {"HSE06": 5e-14, "r²SCAN": 8.2e-14}, "in_HSE06": {"coupling_eV_per_u½Å": 0.13, "coupling_taken_at": "Ge_Al–O_N(+1)", "Sommerfeld_factor_at_300_K": 22.0, "coefficient_at_300_K_cm³_per_s": 1.1e-06, "cross_section_cm²": {"150 K": 7.2e-14, "450 K": 5.2e-14}, "its_activation_energy_near_300_K_eV": 0.0}}, "hole_capture": {"reaction": "Ge_Al–O_N(+1) + h⁺ → Ge_Al–O_N(+2)", "centre": "repulsive", "energy_released_eV": {"HSE06": 3.13, "DD-r²SCAN": 3.56, "HISS": 3.65, "r²SCAN": 2.46}, "Marcus's_barrier_eV": {"HSE06": 0.32, "DD-r²SCAN": 0.4, "HISS": 0.4, "r²SCAN": 0.1}, "emitted_light_eV": {"HSE06": 1.44, "DD-r²SCAN": 1.79, "HISS": 1.8, "r²SCAN": 0.85}, "its_width_at_0_K_eV": {"HSE06": 0.63, "DD-r²SCAN": 0.63, "HISS": 0.64, "r²SCAN": 0.61}, "absorbed_light_that_frees_the_carrier_eV": {"HSE06": 4.79, "DD-r²SCAN": 5.47, "HISS": 5.62, "r²SCAN": 4.13}, "direct_multiphonon_cross_section_at_300_K_cm²": {"HSE06": 1.1e-22, "DD-r²SCAN": 1.1e-24, "HISS": 1.2e-24, "r²SCAN": 3.7e-20}, "its_range_among_the_hybrids_in_decades": 2.0, "in_HSE06": {"coupling_eV_per_u½Å": 0.0098, "coupling_taken_at": "Ge_Al–O_N(+2)", "Sommerfeld_factor_at_300_K": 0.0011, "coefficient_at_300_K_cm³_per_s": 1e-15, "cross_section_cm²": {"150 K": 4.3e-24, "450 K": 1.1e-21}, "its_activation_energy_near_300_K_eV": 0.14}}, "agreement_between_methods": {"the_level_lies": {"in the gap's upper half": "HSE06, DD-r²SCAN, HISS and r²SCAN"}, "the_lower_barrier_on_the_curves_is": {"the electron's": "HSE06", "neither, within 0.05 eV or both too high": "r²SCAN"}, "the_electron's_capture_is": {"inverted": "HSE06, DD-r²SCAN, HISS and r²SCAN"}, "the_hole's_capture_is": {"inverted": "HSE06, DD-r²SCAN, HISS and r²SCAN"}, "range_of_λ_among_the_hybrids_as_percent_of_its_mean": 13}, "atoms_in_HSE06": {"orbital_that_takes_the_carrier": "By Löwdin's projections at x = 0.4 and one k-point, which can make like atoms differ, it has 42% on Ge1 (mostly p), 14% on O1 (mostly p), 8% on N3 (mostly p), 6% on N1 (mostly p) and 6% on N2 (mostly p), and 2% on the half of the atoms that is furthest from the defect.", "bonds_and_near_distances_that_change_most_Å_from_+2_to_+1": ["Ge1–O1 1.960 → 2.485", "Al3–O1 2.021 → 1.841", "Al2–O1 1.988 → 1.833", "Al1–O1 1.987 → 1.834", "N1–Ge1 1.832 → 1.892", "N3–Ge1 1.842 → 1.901"], "columns": "atom | place at x = 0, in Å from the defect's middle | move to x = 1, in Å | moments at x = 0 and 1, in μB | Bader charges likewise", "nearest_atoms": ["Ge1 | -0.80 0.46 0.31 | 0.00 0.01 0.04 | 0.00 0.40 | 2.16 1.56", "O1 | 0.80 -0.46 -0.31 | 0.41 -0.24 -0.18 | 0.00 0.15 | -1.64 -1.73", "N1 | -0.71 2.18 -0.31 | -0.06 0.07 0.02 | 0.00 0.08 | -2.17 -2.20", "N2 | -2.25 -0.47 -0.31 | -0.07 0.02 0.02 | 0.00 0.08 | -2.17 -2.20", "N3 | -0.71 0.41 2.15 | -0.07 0.04 0.10 | 0.00 0.10 | -2.17 -2.21", "Al1 | 2.45 0.46 0.30 | 0.01 -0.06 -0.04 | 0.00 0.01 | 2.49 2.50", "Al2 | 0.83 -2.35 0.30 | 0.06 0.01 -0.04 | 0.00 0.01 | 2.49 2.50", "Al3 | 0.83 -0.48 -2.33 | 0.06 -0.04 0.04 | 0.00 0.01 | 2.49 2.50"]}, "curves_in_HSE06": {"columns": "x | Q in u½Å | the cell's energy in eV above its own minimum, of Ge_Al–O_N(+2) | of Ge_Al–O_N(+1). Brackets mark a point that the curve leaves out, as one charge's electrons are changing their state there or before it, and a dash one that wasn't obtained.", "points": ["-0.81 | -2.01 | 2.674 | –", "-0.65 | -1.60 | 1.461 | (3.413)", "-0.47 | -1.15 | 0.651 | (2.624)", "-0.27 | -0.67 | 0.193 | (2.083)", "0.00 | 0.00 | 0.000 | 1.461", "0.20 | 0.49 | 0.080 | 0.994", "0.40 | 0.99 | 0.291 | 0.573", "0.60 | 1.48 | 0.606 | 0.256", "0.80 | 1.98 | 1.008 | 0.063", "1.00 | 2.47 | 1.485 | 0.000", "1.30 | 3.21 | 2.312 | 0.132", "1.64 | 4.05 | 3.407 | 0.584", "2.00 | 4.94 | 4.731 | 1.385", "2.39 | 5.92 | 6.324 | 2.595"]}, "host_crystal": {"primitive_cell_Å": ["3.1071 0.0000 0.0000", "-1.5536 2.6908 0.0000", "0.0000 0.0000 4.9789"], "supercell_matrix": [[-4, 0, 0], [1, -2, 2], [2, 5, 0]], "nearest_image_Å": 12.4, "means_over_directions_in_r²SCAN": {"optical_permittivity": 4.24, "static_permittivity": 8.23, "mean_longitudinal_optical_phonon_meV": 113}, "masses_of_one_band_and_valley_in_HSE06": {"electron": {"density_of_states": 0.3, "harmonic_mean": 0.3}, "hole": {"density_of_states": 1.6, "harmonic_mean": 0.64}}}, "notes_on_the_results": {"notes_with_values_in_HSE06_unless_they_name_another_method": ["This Ge_Al–O_N(+2) lies 0.02 eV above the lowest that was found at that charge. The level between the two charges' lowest states is at 3.15 eV from the valence band's edge.", "Ge_Al–O_N(+1) is never the lowest charge (a negative U), by at least 0.08 eV: +2 and 0 are equal at 3.07 eV from the valence band's edge.", "In the search for starts this pair at +2 lay above its separated parts at every Fermi level, so there it isn't bound, and would last only while they can't move.", "In HISS the level stops moving along the line before it reaches the conduction band. An excited state, which an extended curve may follow, or other motions could still take it there, so this doesn't show that electrons are captured slowly.", "In HISS the curves leave out one or more points at or between the minima, from where the energy or slope breaks from their trend, so barriers beyond that are less sure."]}, "run_times": ["HSE06 relaxation and search for lower electronic states in our DFT code, 3 runs (160 atoms): 17 to 19 s each on one H100.", "HSE06 in our DFT code: both charges' relaxations, the points of both curves, and the searches for lower electronic states (160 atoms): 129 s on one H100.", "HSE06 relaxation of the perfect supercell, and band edges in the primitive cell, in our DFT code (160 atoms): 10 s on one H200.", "HSE06 electron–phonon couplings with the band edges in our DFT code (160 atoms): 98 s on one H100.", "DD-r²SCAN in our DFT code: both charges' relaxations, the points of both curves, and the searches for lower electronic states (160 atoms): 150 s on one H100.", "DD-r²SCAN relaxation of the perfect supercell, and band edges in the primitive cell, in our DFT code (160 atoms): 15 s on one H200.", "HISS in our DFT code: both charges' relaxations, the points of both curves, and the searches for lower electronic states (160 atoms): 164 s on one H100.", "HISS relaxation of the perfect supercell, and band edges in the primitive cell, in our DFT code (160 atoms): 26 s on one H200.", "r²SCAN in our DFT code: both charges' relaxations, the points of both curves, and the searches for lower electronic states (160 atoms): 1,096 s on 32 vCPUs (Intel Xeon Platinum 8175M).", "r²SCAN relaxation of the perfect supercell, and band edges in the primitive cell, in our DFT code (160 atoms): 20 s on one H200."]}